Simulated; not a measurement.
{"formula": "CaRh2Zn2", "space_group": "P4/mbm", "property": "optical response and colour of a metal", "method": {"name": "r²SCAN", "program": "dft", "known_error": "In our tests on 21 metals, its reflectance near 633 nm missed the measured one by 4 percentage points in the median, but by 19 to 28 in copper, TiN and AuAl₂, and in an earlier test by 38 in VN."}, "notes": ["The spectrum is that of independent particles, without local fields or spin–orbit coupling. The free electrons' damping isn't calculated, but taken as 0.1 eV. The transitions between bands are smeared by 0.1 eV, and their lifetimes, which would smooth peaks and dips, are left out.", "A reflectance is a flat surface's at normal incidence, and the colour is that of its mirror reflection in daylight. They and ε are means over polarisations. The film is free-standing and has that mean ε, and the sunlight is AM1.5G. The sphere is far smaller than the wavelength, and a value for a range is a mean over photon energy.", "The lowest plasmon is taken as the first energy at which ε₁ rises through zero with an ε₂ under 2, or under 5 if that zero is sharp. The strongest peak of energy loss can lie far higher. Over 8 eV ε₁ often grazes zero, so the plasmon can be many eV wide, and another zero could have counted. Its energy hasn't been tested against measurement."], "values": {"unscreened_plasma_energy_of_free_electrons_eV": 3.89, "least_unscreened_plasma_energy_over_polarisations_eV": 3.56, "polarisation_of_plasmon_and_onset": "along c", "lowest_plasmon_eV": 11.69, "interband_onset_eV": null, "reflectance_percent": {"450 nm": 46, "550 nm": 47, "633 nm": 52, "650 nm": 53}, "permittivity_at_633_nm": {"ε1": -2.1, "ε2": 13}, "interband_ε2": {"0.5 eV": 36, "0.75 eV": 36, "1 eV": 33, "1.25 eV": 32, "1.5 eV": 21, "2 eV": 13, "3 eV": 12, "5 eV": 6.8}, "plasmonic_quality_−ε1/ε2_at_633_nm": 0.16, "colour_CIELAB": {"L*": 75, "a*": 3, "b*": 3, "C*": 4}, "sunlight_absorbed_by_an_opaque_piece_percent": 44, "daylight_through_a_10_nm_film_percent": 34, "width_of_hyperbolic_range_eV": 0.0, "absorption_of_a_small_sphere_in_water_um2_per_um3": {"400 to 700 nm": 19, "700 to 1350 nm": 6.2}, "mean_interband_ε2_from_800_to_2500_nm": 32}, "structure": {"cell": {"a": 7.267, "c": 3.003}, "sites": [["Ca", "2a", 0, 0, 0], ["Rh", "4h", 0.1649, 0.6649, 0.5], ["Zn", "4g", 0.3723, 0.8723, 0]], "relaxed_in": "r²SCAN", "starting_structure": "a calculated one from the Alexandria database"}, "ground_state": {"method": "r²SCAN", "program": "dft", "energy_above_hull_meV_per_atom": 95, "magnetic_order": "none"}, "notes_on_the_results": {"notes": ["The free electrons' plasma energy is 3.89 eV (3.6 across c and 4.5 along c). The plasmon is given for light polarised along c, where the crystal conducts best. That polarisation's ε₁ first rises through zero at 1.31 eV, but with an ε₂ of 14 that is too damped to count as a plasmon. The lowest zero that is sharp, or has little loss, is the plasmon at 11.69 eV.", "Up to 8 eV, the mean ε₂ of the transitions between bands has a local peak of 5.8 at 6.6 eV. For light polarised along c, the ε₂ of the transitions between bands is already over 1 at 0.3 eV, the lowest energy that is looked at, so no onset is given. A clear window, in which it stays under 1 just above the plasmon, is looked for only where the plasmon lies under 5 eV.", "At 633 nm, by axis, ε is −6.6 + 14i across c and 6.9 + 12i along c. Depending on the polarisation, it reflects 59% across c and 39% along c, a contrast of 20 points.", "The absorption of a small sphere of it in water has no strong, clear peak between 0.5 and 5 eV, but rises to 65 μm² per μm³ by 5 eV. The sphere's plasmon needs ε₁ near −3.5 and a small ε₂.", "From 1.31 eV to 3.48 eV, ε₁ is negative for one polarisation and positive for another, and that is the widest of several such stretches. But to count as hyperbolic it has to be larger in size than ε₂ in both, and no such range is 0.05 eV wide. Within that stretch it comes nearest at 1.79 eV, where ε is −9.0 + 17i across c and 5.8 + 11i along c."]}, "run_times": {"this_property": ["r²SCAN single point with independent-particle optics (10 atoms, 400 k-points, 200-point k-mesh for the optics, 148 bands, k·p interpolation between the k-points): 1.8 min on 4 vCPUs (AMD EPYC)."]}}